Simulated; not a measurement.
{"formula": "Gd5Co2O12", "space_group": "P1", "property": "refractive index and optical absorption", "method": {"name": "r²SCAN+U by independent particles, moved to HSE06's gap, without excitons, local fields, phonons or spin–orbit coupling", "program": "dft", "known_error": "We have no test on magnets, and in our tests on 54 other crystals with direct gaps over 1.2 eV, it missed the refractive index measured below the gap by 3% on average."}, "notes": ["HSE06 can hold up moments and open a false gap in a compound that is really a metal, as many with one d electron or a mixed valence are.", "The onsets share the error of HSE06's gap. In our tests on 44 magnetic insulators of 3d metals, HSE06 missed the measured gap, mostly an edge of absorption, by 0.7 eV on average, and was usually too wide.", "Coordinates of k are in the reciprocal axes of the conventional cell.", "The remaining notes are on the crystal's structure and ground state.", "In our tests on oxides, the gap in r²SCAN with a U missed measured ones by 0.5 eV on average, and was about as often too wide as too narrow.", "r²SCAN+U can choose the wrong magnetic order, or give one to a crystal that really has none.", "With a U, an order of the d orbitals can distort a crystal far more than it really does."], "caution": "Some of these results are doubtful; see the notes after them.", "structure": {"cell": {"a": 5.775, "b": 6.782, "c": 7.267, "alpha": 105.43, "beta": 90.08, "gamma": 115.19}, "sites": [["Gd", "1a", 0, 0, 0], ["Gd", "1a", 0.0021, 0.9984, 0.5195], ["Gd", "1a", 0.3084, 0.6129, 0.6649], ["Gd", "1a", 0.6132, 0.2284, 0.3279], ["Gd", "1a", 0.6171, 0.2271, 0.8083], ["Co", "1a", 0.0557, 0.6131, 0.1647], ["Co", "1a", 0.5429, 0.6144, 0.1635], ["O", "1a", 0.2052, 0.9299, 0.2398], ["O", "1a", 0.2123, 0.9211, 0.7435], ["O", "1a", 0.3007, 0.6155, 0.3311], ["O", "1a", 0.3052, 0.6119, 0.9938], ["O", "1a", 0.4048, 0.3084, 0.5877], ["O", "1a", 0.408, 0.3069, 0.0882], ["O", "1a", 0.7094, 0.9175, 0.7402], ["O", "1a", 0.7156, 0.9208, 0.2404], ["O", "1a", 0.7992, 0.6126, 0.337], ["O", "1a", 0.8051, 0.6139, 0.9941], ["O", "1a", 0.8895, 0.2967, 0.0862], ["O", "1a", 0.9043, 0.3053, 0.5851]], "relaxed_in": "r²SCAN+U (U = 2.3 eV on Co)", "starting_structure": "a guess, made by putting other elements into another crystal's structure, and relaxing or resizing it with learned potentials"}, "values": {"refractive_index_at_long_wavelengths": 2.45, "electronic_permittivity": 6.0, "refractive_index_at_589_nm": 2.79, "refractive_index_at_589_nm_by_polarisation": {"at 5° from a": 2.31, "along c": 2.71, "nearly perpendicular to the ac plane": 3.28}, "birefringence_at_long_wavelengths": 0.214, "birefringence_at_589_nm": 0.964, "abbe_number": null, "onset_of_direct_absorption_at_1_per_μm_eV": 1.78, "onset_above_band_gap_eV": 0.13, "onset_of_direct_absorption_at_10_per_μm_eV": 1.85, "direct_absorption_at_589_nm_per_μm": 13, "efficiency_of_an_ideal_solar_cell_0.5_μm_thick_by_direct_absorption_percent": 25.1}, "ground_state": {"method": "r²SCAN+U", "program": "dft", "energy_above_hull_meV_per_atom": 28, "magnetic_order": "ferrimagnetic", "kind_of_order_is_decided_in_this_method": false}, "notes_on_the_results": {"notes": ["Every transition is moved up by 1.15 eV, which makes the least direct gap 1.77 eV, as in HSE06. The band gap in HSE06 is 1.66 eV, and without a phonon or the flip of a spin nothing is absorbed between the two.", "The transition across r²SCAN+U's least direct gap, at the zone-boundary point k = (0, 0, 0.5), is forbidden or nearly so: its Kane energy 2|p|²/m is under 0.01 eV. No transition at that point up to 3.0 eV higher has a mean Kane energy of 1 eV. But absorption is strong just above that gap, so the transition across the least direct gap doesn't describe the edge.", "The polarisations' onsets lie close together: their spread, from where one reaches 1 per μm to where all do, is 0.04 eV.", "Up to 9 eV, the mean ε₂, smoothed by 0.1 eV, has peaks of 3.1 at 2.2 eV, 4.1 at 4.0 eV and 3.5 at 6.8 eV.", "Light of 589 nm lies above the direct gap, so the index there is the real part of a complex one, which we haven't tested and which can change fast with the wavelength. The mean index doesn't rise from 656 nm to 486, where it is 2.89 and 2.53, so it has no Abbe number.", "Sunlight (AM1.5G) offers 23.7 mA/cm² above the band gap of 1.66 eV, of which a film 500 nm thick on a mirror, with no reflection at its front, absorbs 20.1 by direct transitions. With only the radiative loss of a perfect absorber with that gap, a film's efficiency would be 25.1%. That is as uncertain as the absorption near the edge.", "The shift exceeds the gap that it corrects, so the strength of the absorption near the edge is uncertain. Where that absorption is strong, the index is uncertain too, even at long wavelengths. In a magnet one shift for all transitions is crude, and those within an ion's own shell, which colour many such crystals, are missing. r²SCAN+U misplaces the f levels of Gd, so the transitions from or to them are unreliable.", "The remaining notes are on the crystal's structure and ground state.", "The crystal's structure is within 0.1 Å of space group C2.", "The crystal's relaxation began in space group C2/m with 19 atoms in the primitive cell, and didn't keep that symmetry.", "The magnetic order is undecided, since the order that was lowest in rougher runs has no final run on this structure.", "The pattern of the opposed spins is in doubt, since the order that was lowest in rougher runs seems to lack a change of structure by which the ground state gained."]}, "run_times": {"this_property": ["HSE06 single point with band energies (19 atoms, 36 k-points, bands at 10 k-points, spin-polarised): 2.0 min on 16 vCPUs (AMD EPYC).", "r²SCAN+U single point with independent-particle optics (19 atoms, 180 k-points, 90-point k-mesh for the optics, 226 bands, k·p interpolation between the k-points, spin-polarised): 4.7 min on 16 vCPUs (Intel Xeon).", "r²SCAN+U single point with independent-particle optics (19 atoms, 180 k-points, 1 k-point for the optics, 95 empty bands, spin-polarised): 5.4 min on 16 vCPUs (Intel Xeon).", "Together these used 3.2 vCPU-hours."]}}